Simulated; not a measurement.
{"formula": "Fe3Ni2", "space_group": "P4/mmm", "property": "magnetocrystalline anisotropy and orbital moments", "method": {"name": "r²SCAN with spin–orbit coupling, in the projected form, by second variation, summed by tetrahedra", "program": "dft", "known_error": "On 20 ferromagnetic metals in our tests, given their measured structures and orders, it had the measured easy direction for 16 and the anisotropy constant within a factor of two for 10, but another order can reverse its sign. r²SCAN has no unique form for spins that can tilt. On 60 random magnets with small cells, in the DFT code but with smearing, older PAW data and coarser k-meshes, the spin–orbit part in its multicollinear form, which we trust less, differed from the projected form's by a median of 21%, and had the other sign for 6. In the projected form, second variation came within 10% of self-consistent runs for 56 of the 58 of those that had both."}, "notes": ["The anisotropy field is 2K/M, the magnetic hardness is √(K/μ₀M²), and the bound on the energy product is for a coercivity as large as that field.", "The anisotropy is for 0 K, and includes the dipolar energy. We haven't tested the orbital moments against measurements.", "An element's sites are numbered as they come in the structure.", "The remaining notes are on the crystal's structure and ground state.", "r²SCAN puts the magnetic metals Cr, Fe and Co too low in energy beside many of their compounds, so one that has been made can seem unstable, most of all where that element is among its competing phases.", "r²SCAN can give a metal moments that are too large, or that the real one lacks, and can choose the wrong order."], "structure": {"cell": {"a": 2.504, "c": 18.058}, "sites": [["Fe", "1a", 0, 0, 0], ["Fe", "1d", 0.5, 0.5, 0.5], ["Fe", "2g", 0, 0, 0.1965], ["Fe", "2g", 0, 0, 0.3924], ["Ni", "2h", 0.5, 0.5, 0.0981], ["Ni", "2h", 0.5, 0.5, 0.2947]], "relaxed_in": "r²SCAN", "starting_structure": "a calculated one from the Materials Project"}, "values": {"anisotropy_constant_MJ_per_m3": 0.098, "anisotropy_energy_meV_per_magnetic_atom": 0.007, "easy_axis": "c", "direction_is_clear_of_the_k_point_error": true, "anisotropy_field_T": 0.12, "magnetic_hardness_parameter": 0.18, "bound_on_the_energy_product_kJ_per_m3": 185, "spin_magnetisation_T": 2.0, "orbital_moments_μB": {"spins along c": {"Fe1": 0.053, "Fe2": 0.052, "Fe3": 0.051, "Fe4": 0.05, "Ni1": 0.041, "Ni2": 0.042}, "spins along a": {"Fe1": 0.049, "Fe2": 0.052, "Fe3": 0.049, "Fe4": 0.052, "Ni1": 0.042, "Ni2": 0.044}}}, "measured": ["Measured on Ni0.4Fe0.6 (alloy, Fm-3m): magnetic anisotropy constant 0.001 MJ/m³ (single crystal, 298 K, nominal composition).", "Measured on Fe0.6Ni0.4 (alloy, L1_0, P4/mmm): saturation magnetisation 1.847 T (film)."], "ground_state": {"method": "r²SCAN", "program": "dft", "energy_above_hull_meV_per_atom": 18, "magnetic_order": "ferromagnetic"}, "notes_on_the_results": {"notes": ["Spin–orbit coupling is added to the collinear state by second variation. In r²SCAN the spin moments within atomic spheres are Fe1 2.93, Fe2 2.89, Fe3 2.93, Fe4 2.90, Ni1 0.74, Ni2 0.75 μB. The magnetic atoms are taken to be those of Fe1, Fe2, Fe3, Fe4, Ni1 and Ni2.", "The easy axis is c. Spins at right angles to it, along a, cost 0.0070 meV per magnetic atom more, so K = 0.098 MJ/m³, to within about 0.013 from the k-points and how they are summed.", "In meV per magnetic atom, the energy along a less that along c is made of +0.0273 from spin–orbit coupling in second variation with smearing, −0.0018 from removing the smearing and −0.0186 from the dipolar fields between the atoms (without a sample's shape). Half the change in each element's spin–orbit energy is Fe +0.0388, Ni −0.0126. That splits what two elements cause together equally between them, and would add up to the first part if second order were exact.", "Orbital moments are means over a site's atoms, projected on orthogonalised (Löwdin) atomic orbitals, in second variation, and positive where parallel to the atom's spin.", "The dipolar part is summed over the spin density of the run without spin–orbit coupling. It leaves out each atom's field on itself, taking an atom to be all the points that lie nearest to it. With touching spheres as the atoms, it would be −0.0184 meV per magnetic atom, in place of −0.0186.", "In its projected form, r²SCAN sees the spin density only along the direction that is being tested, so a tilt of the spins away from that direction has no exchange field.", "The finest k-mesh has 2,592 points. The directions' energies are summed on it by tetrahedra, which have no smearing but converge more slowly with the k-mesh. The density, the spin and orbital moments and the elements' shares have a Gaussian smearing of 0.1 eV. The PAW data and the cutoff, of 561 eV, are the defaults of the DFT code."]}, "run_times": {"this_property": ["r²SCAN single point (10 atoms, 324 k-points, spin-polarised): 29 s on 4 vCPUs (Intel Xeon).", "NumPy and SciPy, dipolar sum over the spin density: 6 s on 4 vCPUs (Intel Xeon).", "r²SCAN single point with force-theorem magnetic anisotropy, continued from the converged state, 2 runs (10 atoms, 324 k-points, spin-polarised): 80 s and 4.0 min (2,592-point k-mesh for the non-self-consistent bands) on 4 vCPUs (Intel Xeon).", "Together these used 23 vCPU-minutes."]}}